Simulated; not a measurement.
{"formula": "NiIrZn2", "space_group": "P4/mmm", "property": "electron–phonon coupling and superconductivity", "method": {"name": "Harmonic phonons and their coupling to the electrons by linear response in r²SCAN, without spin–orbit coupling, and then the isotropic Eliashberg equations, with an assumed μ* of 0.13, the conventional value (arXiv:cond-mat/9604124), which we take at the phonons' root mean square energy", "program": "dft", "known_error": "In our tests on 39 superconductors it gave 0.3 to 5.5 times the measured transition temperature, and typically 1.3 times, on 20 its λ was typically 1.5 times the value inferred from experiment, and a few metals that hardly superconduct, or don't, got transitions of up to 12 K."}, "notes": ["The mesh of phonons stands for a supercell 12 Å wide. The electrons' smearing of 0.4 eV, with which the phonons were calculated, can hide a weak charge-density wave. For the sums over the Fermi surface, the phonons and their coupling were interpolated onto a much denser mesh.", "Spin–orbit coupling is left out, which may matter with Ir.", "A transition temperature of zero means that none was found down to 0.1 K."], "caution": "Some of these results are doubtful; see the notes after them.", "structure": {"cell": {"a": 4.075, "c": 3.056}, "sites": [["Ni", "1a", 0, 0, 0], ["Ir", "1c", 0.5, 0.5, 0], ["Zn", "2e", 0, 0.5, 0.5]], "relaxed_in": "r²SCAN", "starting_structure": "a calculated one from the Alexandria database"}, "values": {"electron_phonon_coupling_lambda": 0.11, "lambda_by_the_element_that_moves": {"Ni": 0.03, "Ir": 0.05, "Zn": 0.04}, "three_lowest_branches_share_of_lambda_percent": 54, "most_strongly_coupled_share_of_the_zone_that_gives_half_of_lambda_percent": 39, "superconducting_temperature_K": 0.0, "superconducting_temperature_at_other_mu_star_K": {"0.10": 0, "0.16": 0}, "superconducting_temperature_anisotropic_K": 0.0, "sommerfeld_coefficient_with_phonon_enhancement_mJ_per_K2_per_mol_of_formula_units": 2.9, "states_of_both_spins_at_fermi_level_per_eV_per_atom": 0.28, "plasma_energy_eV": 5.6, "root_mean_square_fermi_speed_1e6_m_per_s": 0.73, "coupling_weighted_logarithmic_mean_phonon_energy_meV": 13, "coupling_weighted_root_mean_square_phonon_energy_meV": 16, "lambda_times_mean_square_phonon_energy_meV2": 30, "phonon_energy_below_which_half_of_lambda_lies_meV": 13, "highest_phonon_energy_meV": 36}, "ground_state": {"method": "r²SCAN", "program": "dft", "energy_above_hull_meV_per_atom": 0, "magnetic_order": "none"}, "notes_on_the_results": {"notes": ["The density of states is averaged over much less than 0.1 eV, and a mean over that range differs from it.", "With an eighth of the points on the mesh for the Fermi surface, λ comes out 1% higher. The full mesh's density of states is within 3% of the converged one. The phonons' own mesh wasn't refined. At q = (0.5, 0, 0), q = (0.5, 0, 0.5), q = (0.5, 0.5, 0) and q = (0.5, 0.5, 0.5) in the reciprocal axes of the cell that is given, where a distortion would double the primitive cell, the phonons are merely interpolated, so an instability there could be missed.", "The remaining notes are on the crystal's structure and ground state.", "Learned potentials relaxed some other structures of this formula and put them higher, and DFT didn't calculate them, so one may still be lower."]}, "run_times": {"this_property": ["r²SCAN single point (4 atoms, 160 k-points): 5 s on 4 vCPUs (Intel Xeon).", "r²SCAN relaxation (4 atoms, 768 k-points, 3 steps): 10 s on 4 vCPUs (Intel Xeon).", "r²SCAN relaxation (4 atoms, 3,840 k-points, 4 steps): 11 s on 16 vCPUs (Intel Xeon).", "r²SCAN DFPT electron–phonon coupling with its ground state, Boltzmann resistivity and Eliashberg equations (4 atoms, 972 k-points, 36-point q-mesh, 18,432-point fine k- and q-mesh): 5.8 min on 60 vCPUs (Intel Xeon).", "Together these used 5.8 vCPU-hours."]}}